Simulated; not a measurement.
{"formula": "Na2PdF6", "space_group": "P321", "property": "relaxed structure and formation energy", "method": {"name": "r²SCAN", "program": "dft", "known_error": "On oxides and halides in our tests, it missed measured formation enthalpies by 0.07 eV per atom and volumes by 1% on average. Its competing phases and elements may have used any of our builds. Put on one zero, their energies agreed within 0.13 meV per atom in nine of ten, but about one magnetic run in fifty ended in another state."}, "notes": ["A learned potential took the relaxation's first steps, and DFT finished it. No distortion of lower symmetry was looked for, except any that an order of spins or orbitals brings, so the crystal may be unstable against one.", "The hull is built from a list of measured and predicted phases of these elements, in the same method. Most of those were relaxed by a learned potential and then loosely by DFT, which in a few left the potential's cell as it was.", "In our tests the cohesive energies of 22 transition metals missed by 0.4 eV per atom on average, and a compound carries its elements' errors in proportion.", "A label such as Na1 counts that element's sites, in the structure's order.", "The formation energy is relative to bcc Na, fcc Pd (ferromagnetic in r²SCAN, unlike the real metal; the moments lower that metal by about 10 meV per Pd atom) and F₂ molecules.", "The relaxed crystal is itself among the listed phases, one from the Materials Project.", "In our tests on compounds of Rh, Ir, Pd, Pt or Au with oxygen or a halogen, the gap in r²SCAN was typically 30 to 50% narrower than HSE06's, which may itself be too wide."], "values": {"formation_energy_eV_per_atom": -2.256, "energy_above_hull_meV_per_atom": 0, "cohesive_energy_eV_per_atom": 3.54, "band_gap_eV": 2.79, "gap_is_direct": false, "least_direct_gap_eV": 2.8, "density_g_per_cm3": 3.52, "volume_Å3_per_atom": 13.98, "magnetic_order": "none", "dimensions_of_bonding": 3, "is_polar": false, "nearest_neighbours_Å": {"Pd–F": 1.91, "Na–F": 2.21}, "neighbours": {"Na1": "6 F (2 at 2.28, 2 at 2.32 and 2 at 2.38 Å) [NaF₆ octahedron, angles 66 to 106°]", "Na2": "6 F (2 at 2.21, 2 at 2.29 and 2 at 2.31 Å) [NaF₆ octahedron, angles 71 to 102°]", "Pd1 and Pd2": "6 F at 1.91 to 1.92 Å [PdF₆ octahedron, angles 85 to 92°]", "F1, F2 and F3": "1 Pd at 1.91 to 1.92 Å and 2 Na at 2.21 to 2.38 Å"}, "shortest_distances_of_other_pairs_Å": {"Na–Pd": 3.25}, "lowest_mixture_of_other_formulas": [{"formula": "Na3PdF6", "space_group": "P2_1/c", "share_of_atoms": 0.556, "formation_energy_eV_per_atom": -2.418, "structure_is_by_analogy": true}, {"formula": "NaPdF6", "space_group": "R-3", "share_of_atoms": 0.444, "formation_energy_eV_per_atom": -1.712, "structure_is_from": "Alexandria"}], "energy_above_that_mixture_meV_per_atom": -152}, "structure": {"cell": {"a": 9.215, "c": 5.134}, "sites": [["Na", "3e", 0.3691, 0, 0], ["Na", "3f", 0.7034, 0, 0.5], ["Pd", "1a", 0, 0, 0], ["Pd", "2d", "1/3", "2/3", 0.5038], ["F", "6g", 0.0931, 0.1993, 0.7927], ["F", "6g", 0.1368, 0.5871, 0.7161], ["F", "6g", 0.221, 0.469, 0.2922]], "relaxed_in": "r²SCAN", "before_relaxation": {"source": "a calculated one from the Materials Project", "space_group": "P321", "cell": {"a": 9.184, "c": 5.092}, "sites": [["Na", "3e", 0.3687, 0, 0], ["Na", "3f", 0.7025, 0, 0.5], ["Pd", "1a", 0, 0, 0], ["Pd", "2d", "1/3", "2/3", 0.5063], ["F", "6g", 0.0931, 0.2005, 0.7907], ["F", "6g", 0.1359, 0.5879, 0.7205], ["F", "6g", 0.2196, 0.468, 0.2928]]}}, "notes_on_the_results": {"notes": ["Through its 6 F, Na1 shares an edge with 1 Pd, and corners with 6 Na (Na–F–Na 122 to 123°) and 4 Pd. Through its 6 F, Na2 shares edges with 2 Pd, and corners with 6 Na (Na–F–Na 122 to 123°) and 2 Pd. Through its 6 F, each Pd shares edges with 3 Na, and corners with 6 Na.", "Another structure of this formula, one built by analogy with a form of Li₂PdF₆, in space group P4_2/mnm, lies 7 meV per atom above the crystal.", "No moments survive from a start with parallel spins.", "The band gap is indirect, from A to L. The least direct gap lies at A."]}, "run_times": {"relaxation_and_ground_state": ["The learned potential PET-MAD, first guess at the structure, which DFT may not use (27 atoms): 17 s on 4 vCPUs (AMD EPYC).", "r²SCAN single point (27 atoms, 36 k-points, spin-polarised): 30 s on 4 vCPUs (AMD EPYC).", "r²SCAN single point (27 atoms, 128 k-points): 12 s on 16 vCPUs (AMD EPYC).", "r²SCAN relaxation (27 atoms, 36 k-points, 6 steps): 12 s on 16 vCPUs (AMD EPYC).", "r²SCAN single point with band energies, 2 runs (27 atoms, 36 k-points): 14 s (bands at 39 k-points) and 15 s (bands at 38 k-points) on 16 vCPUs (AMD EPYC).", "Together these used 17 vCPU-minutes."]}}